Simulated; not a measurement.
{"formula": "Sc5S6", "space_group": "C2/m", "property": "Bader charges", "method": {"name": "r²SCAN, with Bader's analysis of the density", "program": "our DFT code", "known_error": "In our tests on over 100 crystals, our DFT code's and VASP's mean charges of an element differed by 0.01 e in the median, and by about 0.3 e at most, in perchlorates, where our DFT code's match a calculation with all the electrons."}, "notes": ["A Bader charge is not an oxidation state: in a salt it's usually smaller, and in an alloy it also counts how the atoms share the space.", "Our own script averages the atoms' charges, and gives any maximum of the density on a bond between two like atoms of a non-metal or metalloid to those atoms.", "Electrons between the atoms, as in an electride, count as an atom's unless the density has a maximum there."], "values": {"mean_charges_e": {"Sc": 1.73, "S": -1.44}, "mean_basin_volumes_Å3": {"Sc": 10.4, "S": 26.2}}, "structure": {"cell": {"a": 6.364, "b": 11.001, "c": 6.349, "beta": 109.54}, "sites": [["Sc", "2a", 0, 0, 0], ["Sc", "4g", 0, 0.3371, 0], ["Sc", "4h", 0, 0.1655, 0.5], ["S", "4i", 0.2494, 0, 0.7471], ["S", "8j", 0.2488, 0.1674, 0.2485]], "relaxed_in": "r²SCAN", "starting_structure": "a calculated one from the Alexandria database"}, "ground_state": {"method": "r²SCAN", "program": "our DFT code", "energy_above_hull_meV_per_atom": 0, "magnetic_order": "none"}, "run_times": {"this_property": ["Our DFT code, r²SCAN single point with Bader charges (11 atoms, 8×8×8 k-mesh): 9 s on 16 vCPUs (AMD EPYC)."]}}